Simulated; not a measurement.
{"formula": "K2Cr2TiTe6", "space_group": "C2/m", "property": "magnetic ground state among collinear orders", "method": {"name": "r²SCAN+rVV10", "program": "dft", "known_error": "On metals of V to Ni other than oxides and halides in our tests, it told rightly whether a magnet has a net moment or is an antiferromagnet in 82 of 96, made strong magnets' net moments 14% too large on average, and gave moments to 13 of 22 that have no magnetic order. Its competing phases and elements may have used any of our builds. Put on one zero, their energies agreed within 0.13 meV per atom in nine of ten, but about one magnetic run in fifty ended in another state."}, "notes": ["The moments are spins alone, and a site's is that within a sphere whose radius is about 0.4 of its atom's shortest bond.", "A label such as Te1 counts that element's sites, in the structure's order.", "The values with spin–orbit coupling rest on a further run, with no atom moved and the spins started along c. All the others leave it out.", "The polarisation is averaged over about 0.1 eV.", "In our tests, without rVV10, r²SCAN made most magnetic metals' net moments too large, a few by over half. A weak moment can be several times too large, and even a large one may not be real."], "caution": "Some of these results are doubtful; see the notes after them.", "structure": {"cell": {"a": 6.908, "b": 11.961, "c": 8.552, "beta": 105.36}, "sites": [["K", "4g", 0, 0.1648, 0], ["Cr", "4h", 0, 0.332, 0.5], ["Ti", "2c", 0, 0, 0.5], ["Te", "4i", 0.2782, 0, 0.3132], ["Te", "8j", 0.2315, 0.1669, 0.687]], "relaxed_in": "r²SCAN+rVV10", "starting_structure": "a calculated one from the Alexandria database"}, "values": {"magnetic_order": "ferromagnetic", "kind_of_order_is_decided_in_this_method": false, "net_moment_μB_per_formula_unit": 6.0, "magnetisation_T": 0.21, "site_moments_μB": {"Cr": 3.15, "Ti": 0.18, "Te1": -0.1, "Te2": -0.1}, "spin_polarisation_at_fermi_level_percent": 92, "whole_band_gap_of_the_insulating_spin_eV": 0.31, "with_spin_orbit": {"sizes_of_spin_moments_μB": {"Cr": 3.15, "Ti": 0.27}, "net_spin_moment_μB_per_formula_unit": 6.12}, "without_it_on_the_same_k_points": {"sizes_of_spin_moments_μB": {"Cr": 3.15, "Ti": 0.21}, "net_spin_moment_μB_per_formula_unit": 6.0}, "list_of_orders": [{"order": "parallel spins", "energy_meV_per_magnetic_atom": 0}, {"order": "spins opposed in none of the Cr–Cr pairs at 3.97 Å, none at 4.02 Å and all at 8.55 Å", "energy_meV_per_magnetic_atom": 0.2}, {"order": "spins opposed in none of the Cr–Cr pairs at 3.97 Å, all at 4.02 Å and all at 8.55 Å", "energy_meV_per_magnetic_atom": 11.3}, {"order": "spins opposed in none of the Cr–Cr pairs at 3.97 Å, all at 4.02 Å and none at 8.55 Å", "energy_meV_per_magnetic_atom": 11.6}, {"order": "spins opposed in all of the Cr–Cr pairs at 3.97 Å, all at 4.02 Å and all at 8.55 Å", "energy_meV_per_magnetic_atom": 39}]}, "ground_state": {"method": "r²SCAN+rVV10", "program": "dft", "energy_above_hull_meV_per_atom": 17}, "notes_on_the_results": {"notes": ["By their coarse meshes of k-points, the list's energies can be several meV off.", "The magnetic order is undecided, since the lowest states are too close to rank with confidence. One of them has opposed spins and no net moment, and the values are for another.", "This is the lowest state found from 13 collinear starts. The list's distances and energies, per Cr, are from rougher runs with fewer k-points, on the structure relaxed from parallel spins. With the full k-points, and relaxed only where that promised a gain, the best other state lies 0.2 meV per Cr higher. The list leaves out further states, from +12.9 up.", "It is a half-metal, with its gap in the minority spin. The polarisation's average reaches an edge of that gap, so the polarisation isn't a half-metal's 100% in the other spin, and the crystal may only be near one.", "The ground state's bands, in r²SCAN+rVV10, touch or overlap only slightly, and that functional can close a real gap."]}}